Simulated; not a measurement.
{"formula": "PtCuAl4", "space_group": "P4/mmm", "property": "optical response and colour of a metal", "method": {"name": "r²SCAN", "program": "dft", "known_error": "In our tests on 21 metals, its reflectance near 633 nm missed the measured one by 4 percentage points in the median, but by 19 to 28 in copper, TiN and AuAl₂, and in an earlier test by 38 in VN."}, "notes": ["The spectrum is that of independent particles, without local fields or spin–orbit coupling. The free electrons' damping isn't calculated, but taken as 0.1 eV. The transitions between bands are smeared by 0.1 eV, and their lifetimes, which would smooth peaks and dips, are left out.", "A reflectance is a flat surface's at normal incidence, and the colour is that of its mirror reflection in daylight. They and ε are means over polarisations. The film is free-standing and has that mean ε, and the sunlight is AM1.5G. The sphere is far smaller than the wavelength, and a value for a range is a mean over photon energy. The dip is the lowest clear local minimum from 390 to 750 nm, and its place is only rough.", "The lowest plasmon is taken as the first energy at which ε₁ rises through zero with an ε₂ under 2, or under 5 if that zero is sharp. The strongest peak of energy loss can lie far higher."], "structure": {"cell": {"a": 4.116, "c": 5.84}, "sites": [["Pt", "1a", 0, 0, 0], ["Cu", "1d", 0.5, 0.5, 0.5], ["Al", "4i", 0, 0.5, 0.256]], "relaxed_in": "r²SCAN", "starting_structure": "a calculated one from the Open Quantum Materials Database"}, "values": {"unscreened_plasma_energy_of_free_electrons_eV": 7.62, "least_unscreened_plasma_energy_over_polarisations_eV": 7.32, "polarisation_of_plasmon_and_onset": "none, as they are those of the mean ε", "lowest_plasmon_eV": 2.56, "interband_onset_eV": null, "width_of_clear_window_above_plasmon_eV": 0.0, "reflectance_percent": {"450 nm": 29, "550 nm": 68, "633 nm": 83, "650 nm": 84}, "permittivity_at_633_nm": {"ε1": -12, "ε2": 4.7}, "dip_in_reflectance": {"wavelength_nm": 470, "reflectance_percent": 26}, "interband_ε2": {"0.5 eV": 82, "0.75 eV": 40, "1 eV": 18, "1.25 eV": 8.9, "1.5 eV": 6.3, "2 eV": 3.8, "3 eV": 11, "5 eV": 5.9}, "plasmonic_quality_−ε1/ε2_at_633_nm": 2.6, "colour_CIELAB": {"L*": 85, "a*": 4, "b*": 38, "C*": 39}, "sunlight_absorbed_by_an_opaque_piece_percent": 24, "daylight_through_a_10_nm_film_percent": 58, "width_of_hyperbolic_range_eV": 0.0, "absorption_of_a_small_sphere_in_water_um2_per_um3": {"400 to 700 nm": 28, "700 to 1350 nm": 1.7}, "mean_interband_ε2_from_800_to_2500_nm": 27}, "ground_state": {"method": "r²SCAN", "program": "dft", "energy_above_hull_meV_per_atom": 4, "magnetic_order": "none"}, "notes_on_the_results": {"notes": ["The free electrons' plasma energy is 7.62 eV (7.8 across c and 7.3 along c). With the transitions between bands, the lowest plasmon lies at 2.56 eV, where the mean ε₁ rises through zero and ε₂, with the free electrons' part, is 4.5. With such a loss a zero counts only if its width is under a fifth of its energy, and this one's width is 0.48 eV. By axis, the lowest plasmons are: none under 8 eV (a zero at 2.55 eV is too damped) across c and 2.57 eV along c.", "Up to 8 eV, the mean ε₂ of the transitions between bands has a local peak of 14 at 3.4 eV. It is already over 1 at 0.3 eV, the lowest energy that is looked at, so no onset is given. It is over 1 at the plasmon, so no clear window, in which it would stay under 1, opens there.", "At 633 nm, depending on the polarisation, it reflects 80% across c and 88% along c, a contrast of 8 points.", "Between 0.5 and 5 eV, a small sphere of it in water absorbs with its most prominent peak at 2.40 eV, where its cross-section for each volume is 73 μm² per μm³ and ε is −3.6 + 2.2i for the polarisation that absorbs most. By 5 eV that cross-section has risen further, to 88. The sphere's plasmon needs ε₁ near −3.5 and a small ε₂.", "From 3.31 eV to 3.49 eV, ε₁ is negative for one polarisation and positive for another. But to count as hyperbolic it has to be larger in size than ε₂ in both, and no such range is 0.05 eV wide. Within that stretch it comes nearest at 3.41 eV, where ε is −0.82 + 14i across c and 1.0 + 15i along c."]}, "run_times": {"this_property": ["r²SCAN single point with independent-particle optics (6 atoms, 576 k-points, 62 bands, k·p interpolation between the k-points): 45 s on 4 vCPUs (AMD EPYC)."]}}